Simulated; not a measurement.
{"formula": "Mn3Ge", "space_group": "Pm-3m", "property": "magnetic moments under pressure", "method": {"name": "r²SCAN, from cells of slightly less and more volume with the shape and atoms relaxed, at 0 K", "program": "dft", "known_error": "In our tests of r²SCAN on three strongly magnetic metals, the net moment's fall with pressure was within 12% of the measured one in two of them, but three times too small in YFe₂, and in 29 crystals whose d ln m/d ln V was 1 or more, another meta-GGA found no magnetic order in half, and typically differed by a factor of two in the rest."}, "notes": ["r²SCAN can give V, Cr or Mn moments that are too large, or that the real metal lacks, and may then make it far too soft. In one test, on ten metals in which a third or more of the atoms were of those elements and had at least 1 μB, three bulk moduli were 24 to 43% below the measured ones, and the rest within 18%.", "The remaining notes are on the crystal's structure and ground state.", "A non-collinear magnetic order, of which none was calculated, may be lower.", "r²SCAN can give a metal moments that are too large, or that the real one lacks, and can choose the wrong order.", "r²SCAN's large moments on Mn made several metals' volumes over 5% too large in our tests."], "caution": "The crystal's structure or ground state is in some doubt; see the notes after the results.", "values": {"log_moment_slope_with_log_volume": 0.92, "hydrostatic_bulk_modulus_GPa": 84.1}, "measured": ["Measured on Mn3Ge (hexagonal, P63/mmc): bulk modulus 66 GPa (resonant ultrasound spectroscopy).", "Measured on Mn3Ge (hexagonal kagome, antiferromagnetic, P63/mmc): bulk modulus 65.9 GPa (single crystal, 300 K, resonant ultrasound spectroscopy)."], "structure": {"cell": {"a": 3.809}, "sites": [["Mn", "3c", 0, 0.5, 0.5], ["Ge", "1a", 0, 0, 0]], "relaxed_in": "r²SCAN", "starting_structure": "a calculated one from the Materials Project"}, "ground_state": {"method": "r²SCAN", "program": "dft", "energy_above_hull_meV_per_atom": 16, "magnetic_order": "antiferromagnetic"}, "notes_on_the_results": {"notes": ["With 2% less and more volume (steps of 0.02 in ln V), and the shape and atoms relaxed, in the same magnetic order, the pressure changes by +1.76 and −1.61 GPa, which is a bulk modulus of 84.1 GPa.", "The integral of the spin density's size, which is 2.70 μB per atom, changes by −1.89% when squeezed and by +1.80% when stretched, so d ln m/d ln V is 0.92.", "The remaining notes are on the crystal's structure and ground state.", "In its magnetic order, a distortion strains the crystal by up to 1.4% and shifts atoms by up to 0.07 Å, which is averaged out in the structure that is given."]}, "run_times": {"this_property": ["r²SCAN relaxation in a fixed cell, 5 runs (8 atoms, 810 k-points, spin-polarised): from 16 s (1 step) to 46 s (3 steps) on 16 vCPUs, summing to 2.4 min."]}}